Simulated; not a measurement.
{"formula": "Ho3FeB7", "space_group": "Cmcm", "property": "magnetic moments under pressure", "method": {"name": "r²SCAN, from cells of slightly less and more volume with the shape and atoms relaxed, at 0 K", "program": "our DFT code", "known_error": "In our tests of r²SCAN on three strongly magnetic metals, the net moment's fall with pressure was within 12% of the measured one in two of them, but three times too small in YFe₂, and in 29 crystals whose d ln m/d ln V was 1 or more, another meta-GGA found no magnetic order in half, and typically differed by a factor of two in the rest; none of those tests used our PAW files with 4f in the core."}, "notes": ["The remaining notes are on the crystal's structure and ground state.", "Ho is calculated as trivalent, with its 4f electrons held in the core, so their moment and levels are left out. Its PAW file is pslibrary's, regenerated with an added f projector that was set by agreement with VASP."], "caution": "The crystal's structure or ground state is in some doubt; see the notes after the results.", "values": {"log_moment_slope_with_log_volume": 2.97, "hydrostatic_bulk_modulus_GPa": 176}, "structure": {"cell": {"a": 3.393, "b": 15.6, "c": 9.25}, "sites": [["Ho", "4c", 0, 0.2431, 0.25], ["Ho", "8f", 0, 0.1048, 0.5601], ["Fe", "4c", 0, 0.0541, 0.25], ["B", "4c", 0, 0.4591, 0.25], ["B", "8f", 0, 0.2726, 0.5328], ["B", "8f", 0, 0.3701, 0.6532], ["B", "8f", 0, 0.4784, 0.5991]], "relaxed_in": "r²SCAN", "starting_structure": "a calculated one from the Materials Project"}, "ground_state": {"method": "r²SCAN", "program": "our DFT code", "energy_above_hull_meV_per_atom": 0, "magnetic_order_without_4f_moments": "ferromagnetic", "kind_of_order_is_decided_in_this_method": false}, "notes_on_the_results": {"notes": ["With 2% less and more volume (steps of 0.02 in ln V), and the shape and atoms relaxed, in the same magnetic order, the pressure changes by +3.66 and −3.37 GPa, which is a bulk modulus of 176 GPa. Each 1% of volume changes a by 0.34%, b by 0.35% and c by 0.31%.", "The integral of the spin density's size, which is 0.08 μB per atom, changes by −5.54% when squeezed and by +6.35% when stretched, so d ln m/d ln V is 2.97. The net moment changes by −0.007 and +0.006 μB per formula unit.", "The remaining notes are on the crystal's structure and ground state.", "The magnetic order is undecided, since the lowest states are too close to rank with confidence. DFT often gives a metal weak moments, outside its 4f shells, that the real one lacks, so this one's may not be real. In the real crystal, ordered 4f spins can induce such weak moments, and set their order."]}, "run_times": {"this_property": ["Our DFT code, r²SCAN relaxation in a fixed cell, 6 runs (22 atoms, 450 k-points, spin-polarised): from 54 s (3 steps) to 2.0 min (5 steps) on 16 vCPUs (AMD EPYC), summing to 8.2 min."]}}